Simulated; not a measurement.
{"formula": "C10H10O6", "space_group": "P-1", "property": "infrared spectrum", "method": {"name": "r²SCAN+rVV10, from the harmonic vibrations at Γ and the Born charges, with the response to a field in r²SCAN", "program": "dft", "known_error": "In our tests of r²SCAN on 200 measured infrared and Raman lines of 41 crystals, half of the frequencies were within 1.6% and nine in ten within 7%, soft ones worst, but no intensity was compared with a measurement."}, "notes": ["By symmetry, the optical modes are 39Ag, seen in Raman spectra alone; and 36Au, seen in infrared spectra alone.", "Only a few kinds of bond are examined in naming a mode's motion, so it may also stretch others.", "The lines are at their harmonic, transverse frequencies. Stability away from Γ wasn't calculated. Intensities are areas, averaged over directions and for a mole of the formula as it's written. A relative one has the largest as 100, and is null where symmetry forbids the line. Only the main shares of the kinetic energy are given.", "The remaining notes are on the crystal's structure and ground state.", "In a crystal of molecules, the gap in r²SCAN+rVV10 was typically 35 to 45% narrower than by G₀W₀ in our tests."], "caution": "Some of these results are doubtful; see the notes after them.", "structure": {"cell": {"a": 6.318, "b": 6.768, "c": 6.662, "alpha": 103.05, "beta": 115.58, "gamma": 107.34}, "sites": [["C", "2i", 0.0269, 0.2081, 0.1295], ["C", "2i", 0.0692, 0.2988, 0.6593], ["C", "2i", 0.1485, 0.5377, 0.8145], ["C", "2i", 0.2169, 0.9558, 0.0752], ["C", "2i", 0.2429, 0.1628, 0.2045], ["H", "2i", 0.2176, 0.0919, 0.6262], ["H", "2i", 0.2329, 0.5557, 1.0039], ["H", "2i", 0.304, 0.6539, 0.8054], ["H", "2i", 0.3882, 0.9259, 0.139], ["H", "2i", 0.4318, 0.2889, 0.3655], ["O", "2i", 0.0718, 0.4183, 0.2665], ["O", "2i", 0.158, 0.8396, 0.5015], ["O", "2i", 0.2728, 0.2574, 0.7211]], "relaxed_in": "r²SCAN+rVV10", "starting_structure": "a measured one from the Crystallography Open Database"}, "values": {"infrared_active_lines": 36, "strongest_line_cm-1": 2825, "its_intensity_km_per_mol": 6248, "total_intensity_km_per_mol": 12134, "highest_polar_longitudinal_frequency_cm-1": 3227, "lines": [{"frequency_cm-1": 73, "symmetry": "Ag", "relative_intensity": null, "raman_active": true, "kinetic_energy": "O 67%, C 25%", "motion": "turns C₁₀H₁₀O₆ groups"}, {"frequency_cm-1": 115, "symmetry": "Au", "relative_intensity": 0, "raman_active": false, "kinetic_energy": "O 78%, C 19%", "motion": "bends C₁₀H₁₀O₆ groups"}, {"frequency_cm-1": 125, "symmetry": "Ag", "relative_intensity": null, "raman_active": true, "kinetic_energy": "O 68%, C 28%", "motion": "bends C₁₀H₁₀O₆ groups"}, {"frequency_cm-1": 130, "symmetry": "Ag", "relative_intensity": null, "raman_active": true, "kinetic_energy": "C 55%, O 36%", "motion": "turns C₁₀H₁₀O₆ groups"}, {"frequency_cm-1": 133, "symmetry": "Ag", "relative_intensity": null, "raman_active": true, "kinetic_energy": "O 48%, C 44%", "motion": "turns C₁₀H₁₀O₆ groups"}, {"frequency_cm-1": 151, "symmetry": "Au", "relative_intensity": 0, "raman_active": false, "kinetic_energy": "O 69%, C 28%", "motion": "bends C₁₀H₁₀O₆ groups"}, {"frequency_cm-1": 158, "symmetry": "Au", "relative_intensity": 0, "raman_active": false, "kinetic_energy": "O 53%, C 42%", "motion": "bends C₁₀H₁₀O₆ groups"}, {"frequency_cm-1": 161, "symmetry": "Ag", "relative_intensity": null, "raman_active": true, "kinetic_energy": "O 65%, C 30%", "motion": "bends C₁₀H₁₀O₆ groups"}, {"frequency_cm-1": 201, "symmetry": "Au", "relative_intensity": 0, "raman_active": false, "kinetic_energy": "C 62%, O 24%", "motion": "bends C₁₀H₁₀O₆ groups"}, {"frequency_cm-1": 202, "symmetry": "Ag", "relative_intensity": null, "raman_active": true, "kinetic_energy": "O 78%, C 17%", "motion": "bends C₁₀H₁₀O₆ groups"}, {"frequency_cm-1": 226, "symmetry": "Ag", "relative_intensity": null, "raman_active": true, "kinetic_energy": "C 49%, H 37%", "motion": "bends C₁₀H₁₀O₆ groups"}, {"frequency_cm-1": 232, "symmetry": "Au", "relative_intensity": 1, "raman_active": false, "kinetic_energy": "O 49%, H 28%, C 23%", "motion": "bends C₁₀H₁₀O₆ groups"}, {"frequency_cm-1": 286, "symmetry": "Ag", "relative_intensity": null, "raman_active": true, "kinetic_energy": "O 58%, C 37%", "motion": "bends C₁₀H₁₀O₆ groups"}, {"frequency_cm-1": 318, "symmetry": "Au", "relative_intensity": 1, "raman_active": false, "kinetic_energy": "O 60%, C 37%", "motion": "bends C₁₀H₁₀O₆ groups"}, {"frequency_cm-1": 369, "symmetry": "Ag", "relative_intensity": null, "raman_active": true, "kinetic_energy": "O 50%, C 41%", "motion": "bends C₁₀H₁₀O₆ groups"}, {"frequency_cm-1": 381, "symmetry": "Au", "relative_intensity": 0, "raman_active": false, "kinetic_energy": "C 50%, O 42%", "motion": "bends C₁₀H₁₀O₆ groups"}, {"frequency_cm-1": 395, "symmetry": "Ag", "relative_intensity": null, "raman_active": true, "kinetic_energy": "C 71%, O 22%", "motion": "bends C₁₀H₁₀O₆ groups"}, {"frequency_cm-1": 437, "symmetry": "Au", "relative_intensity": 0, "raman_active": false, "kinetic_energy": "C 74%, H 25%", "motion": "bends C₁₀H₁₀O₆ groups"}, {"frequency_cm-1": 536, "symmetry": "Au", "relative_intensity": 0, "raman_active": false, "kinetic_energy": "O 70%, C 21%", "motion": "bends C₁₀H₁₀O₆ groups"}, {"frequency_cm-1": 537, "symmetry": "Ag", "relative_intensity": null, "raman_active": true, "kinetic_energy": "C 48%, O 38%", "motion": "bends C₁₀H₁₀O₆ groups"}, {"frequency_cm-1": 538, "symmetry": "Au", "relative_intensity": 0, "raman_active": false, "kinetic_energy": "C 59%, H 37%", "motion": "bends C₁₀H₁₀O₆ groups"}, {"frequency_cm-1": 566, "symmetry": "Ag", "relative_intensity": null, "raman_active": true, "kinetic_energy": "O 56%, C 39%", "motion": "bends C₁₀H₁₀O₆ groups"}, {"frequency_cm-1": 589, "symmetry": "Au", "relative_intensity": 0, "raman_active": false, "kinetic_energy": "C 53%, H 34%", "motion": "bends C₁₀H₁₀O₆ groups"}, {"frequency_cm-1": 602, "symmetry": "Ag", "relative_intensity": null, "raman_active": true, "kinetic_energy": "C 51%, H 30%, O 19%", "motion": "bends C₁₀H₁₀O₆ groups"}, {"frequency_cm-1": 652, "symmetry": "Ag", "relative_intensity": null, "raman_active": true, "kinetic_energy": "C 89%", "motion": "bends C₁₀H₁₀O₆ groups"}, {"frequency_cm-1": 694, "symmetry": "Ag", "relative_intensity": null, "raman_active": true, "kinetic_energy": "O 52%, C 37%", "motion": "bends C₁₀H₁₀O₆ groups"}, {"frequency_cm-1": 696, "symmetry": "Au", "relative_intensity": 0, "raman_active": false, "kinetic_energy": "O 51%, C 40%", "motion": "bends C₁₀H₁₀O₆ groups"}, {"frequency_cm-1": 727, "symmetry": "Ag", "relative_intensity": null, "raman_active": true, "kinetic_energy": "C 83%, H 16%", "motion": "bends C₁₀H₁₀O₆ groups"}, {"frequency_cm-1": 814, "symmetry": "Au", "relative_intensity": 4, "raman_active": false, "kinetic_energy": "O 59%, C 34%", "motion": "bends C₁₀H₁₀O₆ groups"}, {"frequency_cm-1": 822, "symmetry": "Ag", "relative_intensity": null, "raman_active": true, "kinetic_energy": "H 79%, C 21%", "motion": "bends C₁₀H₁₀O₆ groups"}, {"frequency_cm-1": 834, "symmetry": "Au", "relative_intensity": 2, "raman_active": false, "kinetic_energy": "H 55%, C 44%", "motion": "bends C₁₀H₁₀O₆ groups"}, {"frequency_cm-1": 869, "symmetry": "Ag", "relative_intensity": null, "raman_active": true, "kinetic_energy": "C 68%, O 25%", "motion": "stretches C–C symmetrically"}, {"frequency_cm-1": 947, "symmetry": "Ag", "relative_intensity": null, "raman_active": true, "kinetic_energy": "H 51%, C 34%, O 15%", "motion": "bends C₁₀H₁₀O₆ groups"}, {"frequency_cm-1": 951, "symmetry": "Au", "relative_intensity": 0, "raman_active": false, "kinetic_energy": "C 43%, O 40%, H 17%", "motion": "stretches C–C"}, {"frequency_cm-1": 953, "symmetry": "Ag", "relative_intensity": null, "raman_active": true, "kinetic_energy": "H 46%, C 36%, O 18%", "motion": "bends C₁₀H₁₀O₆ groups"}, {"frequency_cm-1": 965, "symmetry": "Ag", "relative_intensity": null, "raman_active": true, "kinetic_energy": "H 93%", "motion": "bends C₁₀H₁₀O₆ groups"}, {"frequency_cm-1": 969, "symmetry": "Au", "relative_intensity": 1, "raman_active": false, "kinetic_energy": "H 76%, C 23%", "motion": "bends C₁₀H₁₀O₆ groups"}, {"frequency_cm-1": 994, "symmetry": "Au", "relative_intensity": 6, "raman_active": false, "kinetic_energy": "H 78%", "motion": "bends C₁₀H₁₀O₆ groups"}, {"frequency_cm-1": 1020, "symmetry": "Au", "relative_intensity": 0, "raman_active": false, "kinetic_energy": "C 61%, H 37%", "motion": "bends C₁₀H₁₀O₆ groups"}, {"frequency_cm-1": 1024, "symmetry": "Ag", "relative_intensity": null, "raman_active": true, "kinetic_energy": "C 50%, H 46%", "motion": "bends C₁₀H₁₀O₆ groups"}, {"frequency_cm-1": 1030, "symmetry": "Au", "relative_intensity": 0, "raman_active": false, "kinetic_energy": "H 55%, C 42%", "motion": "bends C₁₀H₁₀O₆ groups"}, {"frequency_cm-1": 1096, "symmetry": "Ag", "relative_intensity": null, "raman_active": true, "kinetic_energy": "C 55%, O 36%", "motion": "stretches C–O"}, {"frequency_cm-1": 1101, "symmetry": "Au", "relative_intensity": 8, "raman_active": false, "kinetic_energy": "C 50%, O 41%", "motion": "stretches C–O"}, {"frequency_cm-1": 1135, "symmetry": "Au", "relative_intensity": 1, "raman_active": false, "kinetic_energy": "H 78%, C 21%", "motion": "bends C₁₀H₁₀O₆ groups"}, {"frequency_cm-1": 1190, "symmetry": "Ag", "relative_intensity": null, "raman_active": true, "kinetic_energy": "H 86%", "motion": "bends C₁₀H₁₀O₆ groups"}, {"frequency_cm-1": 1226, "symmetry": "Au", "relative_intensity": 21, "raman_active": false, "kinetic_energy": "C 55%, H 24%, O 22%", "motion": "stretches C–O antisymmetrically"}, {"frequency_cm-1": 1259, "symmetry": "Ag", "relative_intensity": null, "raman_active": true, "kinetic_energy": "C 46%, H 30%, O 24%", "motion": "stretches C–O antisymmetrically"}, {"frequency_cm-1": 1269, "symmetry": "Au", "relative_intensity": 0, "raman_active": false, "kinetic_energy": "H 91%", "motion": "bends C₁₀H₁₀O₆ groups"}, {"frequency_cm-1": 1270, "symmetry": "Ag", "relative_intensity": null, "raman_active": true, "kinetic_energy": "H 73%, C 18%", "motion": "bends C₁₀H₁₀O₆ groups"}, {"frequency_cm-1": 1287, "symmetry": "Ag", "relative_intensity": null, "raman_active": true, "kinetic_energy": "C 47%, O 31%, H 22%", "motion": "stretches C–O"}, {"frequency_cm-1": 1303, "symmetry": "Au", "relative_intensity": 6, "raman_active": false, "kinetic_energy": "H 40%, C 36%, O 23%"}, {"frequency_cm-1": 1327, "symmetry": "Ag", "relative_intensity": null, "raman_active": true, "kinetic_energy": "H 74%, C 24%", "motion": "bends C₁₀H₁₀O₆ groups"}, {"frequency_cm-1": 1360, "symmetry": "Au", "relative_intensity": 3, "raman_active": false, "kinetic_energy": "C 93%", "motion": "stretches C–C antisymmetrically"}, {"frequency_cm-1": 1413, "symmetry": "Ag", "relative_intensity": null, "raman_active": true, "kinetic_energy": "H 65%, C 30%", "motion": "bends C₁₀H₁₀O₆ groups"}, {"frequency_cm-1": 1422, "symmetry": "Au", "relative_intensity": 1, "raman_active": false, "kinetic_energy": "H 67%, C 27%", "motion": "bends C₁₀H₁₀O₆ groups"}, {"frequency_cm-1": 1440, "symmetry": "Au", "relative_intensity": 5, "raman_active": false, "kinetic_energy": "H 78%, C 21%", "motion": "bends C₁₀H₁₀O₆ groups"}, {"frequency_cm-1": 1450, "symmetry": "Au", "relative_intensity": 0, "raman_active": false, "kinetic_energy": "C 62%, H 35%", "motion": "stretches C–C"}, {"frequency_cm-1": 1452, "symmetry": "Ag", "relative_intensity": null, "raman_active": true, "kinetic_energy": "H 92%", "motion": "bends C₁₀H₁₀O₆ groups"}, {"frequency_cm-1": 1488, "symmetry": "Au", "relative_intensity": 1, "raman_active": false, "kinetic_energy": "H 48%, C 45%"}, {"frequency_cm-1": 1525, "symmetry": "Au", "relative_intensity": 7, "raman_active": false, "kinetic_energy": "C 60%, H 39%"}, {"frequency_cm-1": 1542, "symmetry": "Ag", "relative_intensity": null, "raman_active": true, "kinetic_energy": "H 53%, C 32%, O 15%", "motion": "bends C₁₀H₁₀O₆ groups"}, {"frequency_cm-1": 1611, "symmetry": "Ag", "relative_intensity": null, "raman_active": true, "kinetic_energy": "C 91%", "motion": "stretches C–C"}, {"frequency_cm-1": 1642, "symmetry": "Ag", "relative_intensity": null, "raman_active": true, "kinetic_energy": "C 92%", "motion": "stretches C–C"}, {"frequency_cm-1": 1667, "symmetry": "Ag", "relative_intensity": null, "raman_active": true, "kinetic_energy": "C 62%, O 21%, H 17%", "motion": "stretches C–O"}, {"frequency_cm-1": 1733, "symmetry": "Au", "relative_intensity": 19, "raman_active": false, "kinetic_energy": "C 64%, O 30%", "motion": "stretches C–O"}, {"frequency_cm-1": 2728, "symmetry": "Ag", "relative_intensity": null, "raman_active": true, "kinetic_energy": "H 91%", "motion": "stretches O–H"}, {"frequency_cm-1": 2825, "symmetry": "Au", "relative_intensity": 100, "raman_active": false, "kinetic_energy": "H 93%", "motion": "stretches O–H"}, {"frequency_cm-1": 3009, "symmetry": "Au", "relative_intensity": 0, "raman_active": false, "kinetic_energy": "H 95%", "motion": "stretches C–H symmetrically"}, {"frequency_cm-1": 3010, "symmetry": "Ag", "relative_intensity": null, "raman_active": true, "kinetic_energy": "H 95%", "motion": "stretches C–H symmetrically"}, {"frequency_cm-1": 3052, "symmetry": "Au", "relative_intensity": 0, "raman_active": false, "kinetic_energy": "H 91%", "motion": "stretches C–H antisymmetrically"}, {"frequency_cm-1": 3053, "symmetry": "Ag", "relative_intensity": null, "raman_active": true, "kinetic_energy": "H 91%", "motion": "stretches C–H antisymmetrically"}, {"frequency_cm-1": 3167, "symmetry": "Au", "relative_intensity": 0, "raman_active": false, "kinetic_energy": "H 92%", "motion": "stretches C–H"}, {"frequency_cm-1": 3168, "symmetry": "Ag", "relative_intensity": null, "raman_active": true, "kinetic_energy": "H 92%", "motion": "stretches C–H"}, {"frequency_cm-1": 3227, "symmetry": "Au", "relative_intensity": 0, "raman_active": false, "kinetic_energy": "H 92%", "motion": "stretches C–H"}, {"frequency_cm-1": 3229, "symmetry": "Ag", "relative_intensity": null, "raman_active": true, "kinetic_energy": "H 92%", "motion": "stretches C–H"}]}, "ground_state": {"method": "r²SCAN+rVV10", "program": "dft", "energy_above_hull_meV_per_atom": 212, "magnetic_order": "none"}, "notes_on_the_results": {"notes": ["The Born charges, as means over directions and each element's atoms, are 0.49 for C, 0.25 for H and −1.23 for O. A line's dipole needn't follow from the mean Born charges, since their principal values run from −0.30 to 2.16 for C, from −0.04 to 1.78 for H and from −2.63 to −0.46 for O.", "A proton lies in a short hydrogen bond, which harmonic vibrations describe poorly.", "The remaining notes are on the crystal's structure and ground state.", "Its volume ends 8% smaller than in the measured structure from which it began. The calculation leaves out thermal and zero-point expansion."]}, "run_times": {"this_property": ["r²SCAN+rVV10 finite-difference Γ-point phonons with their ground state (26 atoms, 4×4×4 k-mesh): 5.3 min on 16 vCPUs (Intel Xeon).", "r²SCAN DFPT permittivity and Born charges with their ground state (26 atoms, 4×4×4 k-mesh, further k-points of its own for the field's response): 17 s on 16 vCPUs (Intel Xeon).", "Together these used 89 vCPU-minutes."]}}